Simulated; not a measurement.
{"formula": "Y2MoO6", "space_group": "C2/c", "property": "core-level binding energy in X-ray photoemission", "of": {"line": "Y 3d5/2"}, "method": {"name": "HSE06 without the valence electrons' spin–orbit coupling, with a core electron taken out of one atom in a supercell of 72 atoms, and the valence electrons relaxed (ΔSCF)", "program": "dft", "known_error": "In our tests without moments, this calculation in HSE06 put 15 measured lines of elements past Ti too low by 0.4 to 2.8 eV, so only differences between one element's crystals should be set against measurements."}, "notes": ["The hole leaves the supercell charged. The DFT code adds 0.49 eV for its periodic images, with the electrons' permittivity of 4.2 to 4.5 that it gives in r²SCAN.", "Counted from the valence band's top, an energy tells as much of that top as of the atom's charge, and a spectrum that is counted from the Fermi level would lie higher.", "The sites of Y are numbered as the structure lists them, and a value without a site is the mean over its atoms.", "The energies are the calculation's own, with no measured line to set their scale. In the supercell, the DFT code's search for a lower state of the electrons was off. Satellites, vibrations and surfaces are left out.", "The remaining notes are on the crystal's structure and ground state.", "The gap in r²SCAN is typically 20 to 30% too narrow, by our tests."], "structure": {"cell": {"a": 16.382, "b": 11.033, "c": 5.353, "beta": 108.42}, "sites": [["Y", "4e", 0, 0.1076, 0.25], ["Y", "4e", 0, 0.6359, 0.25], ["Y", "8f", 0.1679, 0.1162, 0.8788], ["Mo", "8f", 0.1544, 0.3594, 0.4398], ["O", "8f", 0.0722, 0.2356, 0.5835], ["O", "8f", 0.08, 0.4683, 0.4872], ["O", "8f", 0.0917, 0.0187, 0.0784], ["O", "8f", 0.1061, 0.2799, 0.1339], ["O", "8f", 0.2279, 0.2963, 0.7411], ["O", "8f", 0.2354, 0.448, 0.3642]], "relaxed_in": "r²SCAN", "starting_structure": "a measured one from the Crystallography Open Database"}, "values": {"binding_energy_from_the_valence_band_top_eV": 153.68, "binding_energy_from_the_valence_band_top_by_site_eV": {"Y1": 153.07, "Y2": 154.21, "Y3": 153.71}, "counted_from": "the valence band's top"}, "ground_state": {"method": "r²SCAN", "program": "dft", "energy_above_hull_meV_per_atom": 0, "magnetic_order": "none"}, "notes_on_the_results": {"notes": ["The same calculation in plain r²SCAN gives a mean of 155.67 eV. Part of that difference is the core's own, and alike in all of the element's crystals."]}, "run_times": {"this_property": ["HSE06 single point (36 atoms, 12 k-points): 31 s on 16 vCPUs (AMD EPYC).", "r²SCAN DFPT permittivity and Born charges with their ground state (36 atoms, 45 k-points, 45-point k-mesh for the density and further k-points of its own for the field's response): 26 s on 16 vCPUs (AMD EPYC).", "pydefect, image-charge correction: 1 s on 4 vCPUs (AMD EPYC).", "HSE06 ΔSCF core-level binding energy from a ground state and a spin-polarised core-hole run, 3 runs (72 atoms, 6 k-points): 13 to 16 min each on 32 vCPUs (AMD EPYC), summing to 44 min.", "r²SCAN single point (36 atoms, 12 k-points): 10 s on 4 vCPUs (AMD EPYC).", "r²SCAN ΔSCF core-level binding energy from a ground state and a spin-polarised core-hole run, 3 runs (72 atoms, 6 k-points): 54 to 67 s each on 16 vCPUs (AMD EPYC), summing to 3.1 min.", "Together these used 25 vCPU-hours."]}}